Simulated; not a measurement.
{"formula": "BaBiO2I", "space_group": "Cmcm", "property": "Bader charges", "method": {"name": "r²SCAN, with Bader's analysis of the density", "program": "our DFT code", "known_error": "In our tests on over 100 crystals, our DFT code's and VASP's mean charges of an element differed by 0.01 e in the median, and by about 0.3 e at most, in perchlorates, where our DFT code's match a calculation with all the electrons."}, "notes": ["A Bader charge is not an oxidation state: in a salt it's usually smaller, and in an alloy it also counts how the atoms share the space.", "Our own script averages the atoms' charges, and gives any maximum of the density on a bond between two like atoms of a non-metal or metalloid to those atoms.", "The values leave out spin–orbit coupling.", "The remaining notes are on the crystal's structure and ground state.", "With spin–orbit coupling a gap in r²SCAN is usually too narrow, so it needn't be nearer the real one than the gap without."], "values": {"mean_charges_e": {"Ba": 1.57, "Bi": 1.78, "O": -1.29, "I": -0.76}, "mean_basin_volumes_Å3": {"Ba": 25.9, "Bi": 23.1, "O": 15.5, "I": 47.8}}, "structure": {"cell": {"a": 6.11, "b": 14.274, "c": 5.864}, "sites": [["Ba", "4c", 0, 0.1009, 0.25], ["Bi", "4c", 0, 0.432, 0.25], ["O", "8e", 0.2785, 0, 0], ["I", "4c", 0, 0.7527, 0.25]], "relaxed_in": "r²SCAN", "starting_structure": "a measured one from the Crystallography Open Database"}, "ground_state": {"method": "r²SCAN", "program": "our DFT code", "energy_above_hull_meV_per_atom": 0, "magnetic_order": "none"}, "notes_on_the_results": {"notes": ["The remaining notes are on the crystal's structure and ground state.", "Without spin–orbit coupling, a wide gap in r²SCAN of an oxide of Bi is typically within about 10% of the measured edge of absorption."]}, "run_times": {"this_property": ["Our DFT code, r²SCAN single point with Bader charges (10 atoms, 160 k-points): 19 s on 4 vCPUs (AMD EPYC)."]}}